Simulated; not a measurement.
{"formula": "SrCrO3", "space_group": "P4/mmm", "property": "plasma frequency and Fermi velocity", "method": {"name": "r²SCAN+U (U = 1 eV on Cr)", "program": "The DFT code and BoltzTraP2 26.3.1", "known_error": "In our tests on 28 metals, its plasma frequencies missed the measured ones by 13% in the median and were mostly too high, most of all in the magnets Fe and FeSn, at 1.7 and 2.6 times the measured."}, "notes": ["BoltzTraP2 interpolated the bands from 440 irreducible k-points. The sums over the Fermi surface are at 300 K, without spin–orbit coupling. The plasma frequency is Drude's, unscreened. All electrons are taken to have one mean free path λ, which isn't calculated. Correlations that make electrons heavier are left out.", "These figures depend on the U, and this method can leave a real Mott insulator metallic.", "These are the figures of the magnetic order that is given, and can change much with that order.", "The remaining notes are on the crystal's structure and ground state.", "r²SCAN+U can choose the wrong magnetic order, or give one to a crystal that really has none.", "With a U, an order of the d orbitals can distort a crystal far more than it really does."], "caution": "The crystal's structure or ground state is in some doubt; see the notes after the results.", "structure": {"cell": {"a": 3.786, "c": 3.883}, "sites": [["Sr", "1a", 0, 0, 0], ["Cr", "1d", 0.5, 0.5, 0.5], ["O", "1c", 0.5, 0.5, 0], ["O", "2e", 0, 0.5, 0.5]], "relaxed_in": "r²SCAN+U (U = 1 eV on Cr)", "starting_structure": "a calculated one from the Materials Project"}, "values": {"plasma_frequency_eV": 2.47, "rms_fermi_velocity_1e5_m_per_s": 2.09, "resistivity_times_mean_free_path_1e-16_ohm_m2": 18.9, "lowest_plasma_frequency_eV": 0.54, "highest_plasma_frequency_eV": 3.0, "resistivity_times_mean_free_path_along_best_axis_1e-16_ohm_m2": 12.9, "resistivity_times_mean_free_path_along_worst_axis_1e-16_ohm_m2": 219}, "ground_state": {"method": "r²SCAN+U", "program": "dft", "energy_above_hull_meV_per_atom": 46, "magnetic_order": "antiferromagnetic", "kind_of_order_is_decided_in_this_method": false}, "notes_on_the_results": {"notes": ["The plasma frequency is 3.00 eV in the ab plane and 0.54 along c, with a root mean square of 2.47.", "The resistivity times λ is 12.9 × 10⁻¹⁶ Ω m² in the ab plane and 219 along c, with a harmonic mean of 18.9.", "The remaining notes are on the crystal's structure and ground state.", "The crystal's structure is within 0.1 Å of space group Pm-3m.", "The crystal's relaxation began in space group Pm-3m with 5 atoms in the primitive cell, and didn't keep that symmetry.", "Another structure of this formula, one built by analogy with a form of SrMoO₃, in space group P4/mmm, which starts out like the crystal and relaxes to a lower minimum, lies 14 meV per atom below the crystal.", "The Cr ions lie on a symmetry axis and, by a rough count from the net moment, may have their d level partly filled. Uniform strains that split it led to no clearly lower state, but no run started from a Jahn–Teller distortion that alternates from ion to ion. So r²SCAN+U could have missed a gap that needs such a distortion, or an order of the orbitals or charges.", "The crystal comes out as a metal with its U, which suits insulators: a U favours moments, and an order of charges or orbitals that would open a gap can be missed."]}, "run_times": {"this_property": ["r²SCAN+U single point with band energies, 5 runs (10 atoms, 810 k-points, spin-polarised): from 10 s (bands at 175 k-points) to 18 s (bands at 440 k-points) on 16 vCPUs (AMD EPYC), summing to 68 s.", "BoltzTraP2, band interpolation and Boltzmann transport, 3 runs (10 atoms, 6 bands): from 3 s (75 irreducible k-points) to 5 s (440 irreducible k-points) on 4 vCPUs (Intel Xeon), summing to 12 s.", "Together these used 19 vCPU-minutes."]}}